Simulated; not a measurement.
{"formula": "AlSiP", "space_group": "P3m1", "property": "large polarons", "method": {"name": "r²SCAN, by Fröhlich's model and Feynman's solution of it, from the band masses, the Born charges and the vibrations at Γ", "program": "dft", "known_error": "In our tests on six simple semiconductors and halides, the electrons' coupling lay within 20% of the value that follows from measurements in five (listed by Devreese, arXiv:cond-mat/0004497) and was half of it in CuCl (whose measured phonon we took from memory), and holes, edges of d or f bands and compounds of Pb, Bi or Po weren't tested."}, "notes": ["Masses are in electron masses, at the polar phonons' energy from each band edge, and α is the Fröhlich coupling. The model leaves out short-range forces, which can trap a carrier whatever its α.", "The remaining notes are on the crystal's structure and ground state.", "The gap in r²SCAN is typically 20 to 30% too narrow, by our tests."], "caution": "Some of these results are doubtful; see the notes after them.", "values": {"electron_frohlich_coupling": 0.154, "electron_polaron_binding_meV": 9.0, "electron_polaron_mass_m_e": 0.36, "hole_frohlich_coupling": 0.177, "hole_polaron_binding_meV": 10, "hole_polaron_mass_m_e": 0.52, "mean_longitudinal_polar_phonon_meV": 58}, "structure": {"cell": {"a": 3.865, "c": 9.527}, "sites": [["Al", "1a", 0, 0, 0], ["Al", "1b", "1/3", "2/3", 0.3331], ["Si", "1a", 0, 0, 0.7401], ["Si", "1c", "2/3", "1/3", 0.6586], ["P", "1b", "1/3", "2/3", 0.0863], ["P", "1c", "2/3", "1/3", 0.4181]], "relaxed_in": "r²SCAN", "starting_structure": "a calculated one from the Alexandria database"}, "ground_state": {"method": "r²SCAN", "program": "dft", "energy_above_hull_meV_per_atom": 58, "magnetic_order": "none"}, "notes_on_the_results": {"notes": ["ε∞ is 8.94 and ε₀ is 10.4, and 1/ε∞ − 1/ε₀, as a mean over directions, is 0.0157. The longitudinal polar modes that screen most lie at about 60 meV.", "Electrons, at M: the conductivity mass is 0.35, and α uses ⟨√m⟩² = 0.41. Summed over the polar modes, α is 0.15, and with a mean phonon of 58 meV the length √(ħ/2mω) is 12.6 Å. The polaron is bound by 9.0 meV, and its mass is 0.36. With the band's anisotropy, the coupling is taken to add to the polaron's mass as α = 0.18 would in a round band. By direction and band, the masses run from about 0.23 to 2.0 or more, so one mass stands for them only roughly.", "Holes, at Γ: the conductivity mass is 0.51, and α uses ⟨√m⟩² = 0.53, over 2 bands. Summed over the polar modes, α is 0.18, and with a mean phonon of 58 meV the length √(ħ/2mω) is 11.1 Å. The polaron is bound by 10.3 meV, and its mass is 0.52. With the band's anisotropy, the coupling is taken to add to the polaron's mass as α = 0.21 would in a round band. By direction and band, the masses run from about 0.12 to 5.3 or more, so one mass stands for them only roughly.", "With so narrow a calculated gap, ε∞ and a light band's mass can be far off, and the polarons' values with them."]}, "run_times": {"this_property": ["r²SCAN DFPT Γ-point phonons, permittivity and Born charges with their ground state (6 atoms, 144 k-points, 576-point k-mesh for the density and further k-points of its own for the field's response): 17 s on 16 vCPUs (AMD EPYC).", "r²SCAN single point with band energies, 2 runs (6 atoms, 72 k-points): 8 s (bands at 98 k-points) and 9 s (bands at 56 k-points) on 4 vCPUs (AMD EPYC).", "Together these used 5.7 vCPU-minutes."]}}